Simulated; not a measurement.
{"formula": "LiVO2(TeO3)", "space_group": "P2_12_12_1", "property": "point defect", "of": {"defect": "Mg on Li's site"}, "method": {"name": "HSE06 supercell at one k-point, with the atoms held where r²SCAN left them after a search in PBEsol, and corrected for its size", "program": "VASP 6.6.1, with our DFT code for the band gap and the permittivities, and pydefect 0.10.1 for the correction"}, "notes": ["Charges from +1 to −1 were calculated, in a supercell of 64 atoms whose images lie 9.8 Å apart. There, at one mean-value k-point, away from Γ, VASP relaxed ten defect structures with PBEsol, and then, with r²SCAN, the best at each charge that the defect held. A relaxation stops, often at its first step in the second functional, once it is predicted to gain under 4 meV more in the first or 8 meV in the second, and that gain is counted. One that runs out of steps may have up to 50 meV left. The size correction (after Kumagai and Oba) uses a static permittivity of 11 to 21 by axis.", "Only the nearest neighbours are listed, so longer bonds may be left out.", "In such a compound of V, HSE06's gap may be too wide as well as too narrow, and the levels' depths err with it.", "The remaining notes are on the crystal's structure and ground state.", "In a chromate or an alkali metal's vanadate, the gap in r²SCAN can be too wide, as four were by 15 to 23% in our tests."], "caution": "Some of these results are doubtful; see the notes after them.", "values": {"host_band_gap_eV": 4.02, "stable_charges": [1, 0], "transition_levels": [{"charges": "+1/0", "above_valence_band_eV": 2.42, "below_conduction_band_eV": 1.6}]}, "structure": {"cell": {"a": 5.132, "b": 8.331, "c": 9.577}, "sites": [["Li", "4a", 0.037, 0.1195, 0.0262], ["V", "4a", 0.0419, 0.4767, 0.1482], ["Te", "4a", 0.037, 0.1845, 0.6466], ["O", "4a", 0.1589, 0.508, 0.3094], ["O", "4a", 0.1647, 0.0238, 0.5312], ["O", "4a", 0.1843, 0.6758, 0.0811], ["O", "4a", 0.2156, 0.1006, 0.8077], ["O", "4a", 0.2124, 0.3244, 0.0897]], "relaxed_in": "r²SCAN", "starting_structure": "a calculated one from the Materials Project"}, "ground_state": {"method": "r²SCAN", "program": "our DFT code", "energy_above_hull_meV_per_atom": 0, "magnetic_order": "none"}, "notes_on_the_results": {"notes": ["VASP then ran HSE06 on two of the defect's structures and on the perfect cell, with the atoms held. Those are the states that were stable in r²SCAN or might become so, and the hybrid hasn't tested any other charge. The valence-band top is the perfect cell's highest level, moved by r²SCAN's step from its k-point to the true top, and the gap of 4.0 eV is HSE06's by our DFT code. These values leave out spin–orbit coupling, which hardly changes the ground state's gap.", "As the Fermi level rises through the gap, the defect's charge goes from +1 to 0. (+1/0) lies 2.42 eV above the valence-band top and 1.60 eV below the conduction-band bottom. No negative state was found to be stable in the gap.", "Counting from the valence-band top, the study from r²SCAN's energies, in the same gap, has (+1/0) at 2.75 eV.", "At a charge of +1, it has 5 O at 1.97 to 2.11 Å, where Li had 5 O at 1.94 to 2.29 Å. At a charge of 0, with one unpaired electron and 86% of the atoms' spin on one V, it has 5 O at 1.98 to 2.27 Å, where Li had 5 O at 1.94 to 2.29 Å.", "At a charge of 0, HSE06 leaves a force of 0.8 eV/Å, net of any in the perfect cell, on an atom, so that state might gain up to some tenths of an eV by relaxing.", "At a charge of −1 the extra electrons spread widely from each of the search's usual starting structures that settled in PBEsol, whose conduction band lies too low. A DX centre isn't ruled out.", "The remaining notes are on the crystal's structure and ground state.", "Learned potentials relaxed some other structures of this formula and put them higher, and DFT didn't calculate them, so one may still be lower."], "on_the_method": {"known_error": "Twenty donors' levels were 0.13 eV from measured ones on average, but the eight deeper than 0.1 eV were 0.3 off and the worst 1.2."}}, "run_times": {"this_property": ["Our DFT code, r²SCAN single point (32 atoms, 24 k-points): 14 s on 4 vCPUs (Intel Xeon).", "Our DFT code, HSE06 single point (32 atoms, 45 k-points): 3.2 min on 16 vCPUs (Intel Xeon).", "Our DFT code, r²SCAN single point with band energies (32 atoms, 54 k-points, bands at 4 k-points): 7 s on 16 vCPUs (AMD EPYC).", "Our DFT code, r²SCAN DFPT Γ-point phonons, permittivity and Born charges with their ground state (32 atoms, 24 k-points, further k-points of its own for the field's response): 2.3 min on 16 vCPUs (Intel Xeon).", "pydefect, finite-size charge corrections, 10 runs: 2 to 4 s each on 4 vCPUs, summing to 32 s.", "Its runs, timed or not, include those on the perfect crystal, and the semilocal search for the defect's structures."]}}